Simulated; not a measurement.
{"formula": "Mg3As2", "space_group": "Ia-3", "property": "point defect", "of": {"defect": "O on As's site", "site": ["As", "24d", 0.2722, 0, 0.25]}, "method": {"name": "DD-RSH-CAM supercell at one k-point, with the atoms held where r²SCAN left them after a search in PBEsol, and corrected for its size", "program": "VASP 6.6.1, with our DFT code for the band gap and the permittivities, and pydefect 0.10.1 for the correction", "known_error": "Seventeen donors' levels were 0.19 eV from measured ones on average, but the six deeper than 0.1 eV were 0.4 off and the worst 1.7."}, "notes": ["Charges from +1 to −1 were calculated, in a supercell of 80 atoms whose images lie 12.4 Å apart. There, at one mean-value k-point, away from Γ, VASP relaxed twelve defect structures with PBEsol, and then, with r²SCAN, the best at each charge that the defect held. A relaxation stops, often at its first step in the second functional, once it is predicted to gain under 4 meV more in the first or 8 meV in the second, and that gain is counted. One that runs out of steps may have up to 50 meV left. The size correction (after Kumagai and Oba) uses a static permittivity of 11.7. Of two sites it is on the one that is lowest at a charge of +1, by 0.60 eV in PBEsol. Its other charges were started only there, and on another site its levels may differ.", "Only the nearest neighbours are listed, so longer bonds may be left out.", "The remaining notes are on the crystal's structure and ground state.", "The gap in r²SCAN is typically 20 to 30% too narrow, by our tests."], "caution": "Some of these results are doubtful; see the notes after them.", "values": {"host_band_gap_eV": 2.32, "stable_charges": [1, 0, -1], "transition_levels": [{"charges": "+1/0", "above_valence_band_eV": 1.69, "below_conduction_band_eV": 0.63}, {"charges": "0/-1", "above_valence_band_eV": 1.85, "below_conduction_band_eV": 0.47}]}, "structure": {"cell": {"a": 12.362}, "sites": [["Mg", "48e", 0.105, 0.1357, 0.6295], ["As", "8a", 0, 0, 0], ["As", "24d", 0.2722, 0, 0.25]], "relaxed_in": "r²SCAN", "starting_structure": "a calculated one from the Materials Project"}, "ground_state": {"method": "r²SCAN", "program": "our DFT code", "energy_above_hull_meV_per_atom": 0, "magnetic_order": "none"}, "notes_on_the_results": {"notes": ["VASP then ran DD-RSH-CAM on three of the defect's structures and on the perfect cell, with the atoms held. Those are the states that were stable in r²SCAN or might become so, and the hybrid hasn't tested any other charge. The valence-band top is the perfect cell's highest level, moved by r²SCAN's step from its k-point to the true top, and the gap of 2.3 eV is DD-RSH-CAM's by our DFT code. DD-RSH-CAM's share of exact exchange falls from 100% at short range to 14% at long range, which is the inverse of the crystal's electronic permittivity, and is half way between at 0.4 Å.", "As the Fermi level rises through the gap, the defect's charge goes from +1 to 0, then −1. (+1/0) lies 1.69 eV above the valence-band top and 0.63 eV below the conduction-band bottom. (0/−1) lies 1.85 eV above the valence-band top and 0.47 eV below the conduction-band bottom.", "Counting from the valence-band top, the study from r²SCAN's energies, in HSE06's gap of 2.1 eV, has (+1/0) at 1.59 eV; (0/−1) at 1.81 eV. That puts (+1/0) 0.46 eV and (0/−1) 0.24 eV below HSE06's conduction-band bottom.", "At a charge of +1, it has 4 Mg at 2.09 to 2.16 Å, where As had 6 Mg at 2.61 to 2.71 Å (of which 2 Mg are now 3.59 Å away), and 4 Mg atoms have moved 0.6 to 0.7 Å off their sites. At a charge of 0, with one unpaired electron and 52% of the atoms' spin on one O, one Mg and one As, it has 4 Mg at 2.03 to 2.09 Å, where As had 6 Mg at 2.61 to 2.71 Å (of which 2 Mg are now 3.50 to 3.71 Å away), and lies 0.9 Å off the site. At a charge of −1, it has 4 Mg at 1.97 to 2.04 Å, where As had 6 Mg at 2.61 to 2.71 Å (of which 2 Mg are now 3.49 to 3.75 Å away), and lies 1.1 Å off the site, and 2 Mg atoms have moved 0.7 to 0.8 Å towards the defect's site.", "The charge 0 is stable by only 0.08 eV, which is within this method's error, so it may not be stable at all."]}, "run_times": {"this_property": ["Our DFT code, r²SCAN DFPT permittivity and Born charges with their ground state (40 atoms, 3×3×3 k-mesh, further k-points of its own for the field's response): 42 s on 16 vCPUs (AMD EPYC).", "Our DFT code, RPA@r²SCAN dielectric matrix at one q-point with its ground state (40 atoms, 1 k-point, 3,941 empty bands, 100 eV screening cutoff): 6.7 min on 16 vCPUs (Intel Xeon).", "Our DFT code, DD-RSH-CAM single point (40 atoms, 2×2×2 k-mesh): 2.0 min on 32 vCPUs (Intel Xeon).", "Our DFT code, r²SCAN single point (40 atoms, 3×3×3 k-mesh): 24 s on 4 vCPUs (Intel Xeon).", "Our DFT code, HSE06 single point (40 atoms, 2×2×2 k-mesh): 64 s on 32 vCPUs (Intel Xeon).", "Our DFT code, r²SCAN single point with band energies (40 atoms, 3×3×3 k-mesh, bands at 4 k-points): 10 s on 16 vCPUs (Intel Xeon).", "Our DFT code, r²SCAN DFPT Γ-point phonons, permittivity and Born charges with their ground state (40 atoms, 3×3×3 k-mesh, further k-points of its own for the field's response): 2.6 min on 16 vCPUs (AMD EPYC).", "pydefect, finite-size charge corrections, 13 runs: 2 to 3 s each on 4 vCPUs, summing to 33 s.", "Its runs, timed or not, include those on the perfect crystal, and the semilocal search for the defect's structures."]}}